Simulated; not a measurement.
{"material": "amorphous Sb₁₆Te₆₄Se₂₀", "nominal_atomic_percent": {"Sb": 16.0, "Se": 20.0, "Te": 64.0}, "how_its_cells_were_made": "A learned potential (a NEP) cooled 6 melts of about 100 atoms (starting temperature 1200 K) at 0.7 K/ps, under 0.3 GPa, and another, PET-MAD, annealed them. VASP, in r²SCAN+rVV10 without spin, then relaxed each glass's atoms and volume at 0 K. The melts were cooled under a load, which was chosen to bring six trial glasses near their measured densities. So fast a quench leaves more disorder than a real glass has, and the composition may really crystallise or unmix.", "cell": "Number 6 of 6. One cell's values scatter about the glass's.", "atoms_in_the_cell": {"Sb": 16, "Se": 20, "Te": 64}, "structure": {"method": "A learned potential's quench, last relaxed in r²SCAN+rVV10 by our DFT code.", "cubic_cell_side_angstrom": 15.096, "positions_angstrom": {"Sb": [[13.44, 13.52, 4.38], [5.37, 11.77, 9.89], [8.39, 4.1, 12.39], [11.93, 13.4, 8.64], [9.14, 4.52, 3.44], [6.18, 3.62, 0.91], [2.59, 13.45, 4.66], [4.76, 10.9, 13.51], [3.48, 14.48, 12.0], [14.85, 8.71, 5.17], [9.25, 13.31, 13.55], [6.31, 12.37, 2.11], [11.0, 1.17, 11.74], [12.13, 2.46, 5.07], [9.64, 10.8, 1.08], [5.56, 10.97, 5.72]], "Se": [[7.47, 12.46, 4.69], [12.38, 3.2, 8.72], [4.14, 12.96, 6.75], [11.66, 14.24, 13.25], [4.73, 9.26, 9.33], [6.8, 10.92, 11.89], [0.29, 6.49, 3.9], [0.47, 12.04, 5.31], [7.13, 10.0, 1.06], [9.08, 13.45, 1.08], [10.32, 11.82, 10.06], [0.02, 14.84, 2.79], [13.33, 14.98, 6.5], [10.37, 14.24, 6.65], [9.43, 3.17, 5.66], [10.29, 10.95, 13.65], [11.9, 4.52, 3.45], [9.48, 1.97, 13.7], [8.43, 2.51, 1.82], [3.05, 11.79, 11.71]], "Te": [[2.18, 14.98, 9.47], [11.05, 5.28, 9.48], [6.0, 4.35, 3.76], [14.46, 10.47, 12.79], [3.6, 3.25, 9.84], [2.63, 6.78, 12.26], [14.45, 6.84, 7.86], [2.25, 9.09, 8.83], [13.17, 10.89, 1.93], [11.72, 8.15, 4.08], [6.81, 4.97, 6.94], [13.93, 3.76, 1.52], [3.11, 3.27, 6.27], [2.66, 6.04, 9.41], [5.09, 13.48, 14.7], [6.38, 5.97, 10.71], [2.84, 5.0, 1.37], [0.21, 4.8, 5.88], [3.68, 1.81, 1.7], [3.69, 2.73, 12.59], [9.98, 10.28, 4.55], [7.54, 10.97, 8.0], [13.13, 2.7, 12.81], [3.89, 11.1, 3.08], [0.4, 9.48, 2.39], [0.09, 2.06, 3.95], [4.39, 6.45, 6.57], [8.56, 7.73, 10.01], [8.72, 3.14, 9.6], [1.44, 0.95, 6.31], [7.89, 13.7, 7.3], [7.78, 6.01, 14.88], [1.21, 3.49, 14.87], [11.1, 9.6, 8.69], [5.63, 7.13, 13.05], [0.57, 12.67, 8.95], [5.1, 0.05, 3.29], [14.85, 7.68, 15.04], [2.57, 7.57, 0.09], [2.54, 9.01, 6.04], [8.3, 7.41, 6.64], [6.4, 2.06, 13.2], [14.4, 12.48, 15.07], [8.28, 14.1, 10.18], [9.89, 7.96, 12.39], [14.86, 3.57, 9.31], [15.01, 1.36, 11.05], [6.62, 1.26, 10.1], [1.33, 14.79, 13.81], [11.31, 0.58, 3.1], [14.84, 6.39, 12.33], [12.49, 1.56, 0.63], [4.95, 6.97, 3.81], [7.68, 8.6, 4.11], [11.73, 7.09, 6.89], [2.34, 12.78, 0.44], [13.07, 11.13, 7.33], [11.23, 5.43, 12.49], [7.09, 1.45, 4.74], [11.61, 8.07, 0.78], [10.64, 5.53, 0.4], [5.51, 1.88, 7.05], [14.0, 12.67, 11.13], [13.75, 8.35, 10.66]]}}, "density": {"method": "The volume that VASP's r²SCAN+rVV10 gave after the learned potential's quench.", "known_error": "It was about 4% under the measured density in 32 chalcogenide glasses and films.", "g_per_cm3": 5.64}, "thermal_conductivity": {"method": "Calculated by the harmonic theory of Allen and Feldman, in r²SCAN+rVV10 without spin, by our plane-wave PAW DFT code. That relaxed the cell's atoms again at its volume, to 0.003 eV/Å, and found its force constants by perturbation theory, at 300 eV and Γ. They were interpolated to 4×4×4 wavevectors. The long-ranged forces of the Born charges are left out in this cell, where the filled and empty levels at that k-point, which may be a defect's, lie within 0.5 eV, and the levels there are smeared by 0.05 eV. A mode's diffusivity sums its couplings to the others by the heat flux, and we gave that sum's delta function a Gaussian's standard deviation of 0.27 meV, which is four spacings of the lower half of the modes. The modes have Bose–Einstein statistics, and the structure is frozen at every temperature. Anharmonicity, the long free paths of sound waves, any electrons' heat and a film's interfaces are left out.", "known_error": "It usually reads low, and it failed its check on changes. For about 35 chalcogenide glasses and films at room temperature, it gave a median of about 0.75 of the measured value, and 0.6 to 1.15 for eight in ten. Most bulk selenides read about 0.7, as did Ge₂Sb₂Te₅, the best-measured film, while one laboratory's films and two Te-rich glasses mostly read high. It followed the changes among bulk Ge–Ga–Se glasses, but among like tellurides it did worse than assuming none. Other temperatures are unchecked, and many such glasses soften or crystallise below 600 K.", "cautions": ["Some of these results are doubtful; see the notes after them."], "at_300_k_w_per_m_k": 0.172, "along_x_y_and_z_at_300_k_w_per_m_k": [0.184, 0.147, 0.184], "by_temperature_w_per_m_k": {"100 K": 0.161, "150 K": 0.167, "200 K": 0.17, "250 K": 0.171, "300 K": 0.172, "400 K": 0.172, "500 K": 0.173, "600 K": 0.173}, "notes_on_the_results": {"cautions": ["In this cell, some interpolated modes away from Γ are imaginary, and are left out."]}}, "run_times": ["r²SCAN+rVV10 relaxation, perturbation theory and Allen–Feldman sums in our DFT code (100 atoms): 3,253 s on 16 vCPUs (AMD EPYC)."]}